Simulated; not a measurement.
{"formula": "ZrTi3As2P2", "space_group": "P3m1", "property": "Bader charges", "method": {"name": "r²SCAN, with Bader's analysis of the density", "program": "our DFT code", "known_error": "In our tests on over 100 crystals, our DFT code's and VASP's mean charges of an element differed by 0.01 e in the median, and by about 0.3 e at most, in perchlorates, where our DFT code's match a calculation with all the electrons."}, "notes": ["Sites are numbered by element in the order of the structure's list, and are given only where an element's atoms differ by 0.05 e or more.", "A Bader charge is not an oxidation state: in a salt it's usually smaller, and in an alloy it also counts how the atoms share the space.", "Our own script averages the atoms' charges, and gives any maximum of the density on a bond between two like atoms of a non-metal or metalloid to those atoms.", "Electrons between the atoms, as in an electride, count as an atom's unless the density has a maximum there."], "structure": {"cell": {"a": 3.609, "c": 12.084}, "sites": [["Zr", "1a", 0, 0, 0], ["Ti", "1a", 0, 0, 0.2836], ["Ti", "1b", "1/3", "2/3", 0.4994], ["Ti", "1b", "1/3", "2/3", 0.7694], ["As", "1a", 0, 0, 0.6341], ["As", "1b", "1/3", "2/3", 0.1497], ["P", "1c", "2/3", "1/3", 0.3916], ["P", "1c", "2/3", "1/3", 0.8748]], "relaxed_in": "r²SCAN", "starting_structure": "a calculated one from the Open Quantum Materials Database"}, "values": {"mean_charges_e": {"Zr": 1.65, "Ti": 1.49, "As": -1.34, "P": -1.72}, "charges_of_unlike_sites_e": {"As1": -1.29, "As2": -1.39, "P1": -1.68, "P2": -1.76}, "mean_basin_volumes_Å3": {"Zr": 13.7, "Ti": 10.0, "As": 24.4, "P": 21.9}}, "ground_state": {"method": "r²SCAN", "program": "our DFT code", "energy_above_hull_meV_per_atom": 12, "magnetic_order": "none"}, "run_times": {"this_property": ["Our DFT code, r²SCAN single point with Bader charges (8 atoms, 784 k-points): 30 s on 4 vCPUs (AMD EPYC)."]}}